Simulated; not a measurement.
{"formula": "SrLa6Te8", "space_group": "Fm-3m", "property": "electric field gradients and quadrupole couplings", "method": {"name": "r²SCAN+rVV10", "program": "dft", "known_error": "In our tests on 74 crystals, 83 quadrupole couplings of various elements lay typically 10% from the measured ones, and within 25% four times in five, though small ones can be far off."}, "notes": ["The gradients are for atoms at rest. Vzz is the tensor's principal value of largest size. A coupling is the size of eQVzz/h, for the isotope's tabulated quadrupole moment Q (Stone, IAEA, INDC(NDS)-0833, 2021). A site's number counts its element's sites in the structure's order.", "Spin–orbit coupling is left out, which can move the gradients at and beside Te. In our tests it moved some heavy elements' by next to nothing, and Bi's in Bi₂Se₃ by over half."], "structure": {"cell": {"a": 12.909}, "sites": [["Sr", "4a", 0, 0, 0], ["La", "24d", 0, 0.25, 0.25], ["Te", "8c", 0.25, 0.25, 0.25], ["Te", "24e", 0.256, 0, 0]], "relaxed_in": "r²SCAN+rVV10", "starting_structure": "a calculated one from the Alexandria database"}, "values": {"sites": {"Sr": {"Vzz_1e21_V_per_m2": 0.0}, "La": {"Vzz_1e21_V_per_m2": -1.05, "asymmetry": 0.67, "Vzz_axis": "along ⟨110⟩", "isotope": "139La", "quadrupole_coupling_size_MHz": 5.25, "highest_NQR_line_MHz": 1.07}, "Te1": {"Vzz_1e21_V_per_m2": 0.0}, "Te2": {"Vzz_1e21_V_per_m2": -3.51, "asymmetry": 0.0}}}, "ground_state": {"method": "r²SCAN+rVV10", "program": "dft", "energy_above_hull_meV_per_atom": 16, "magnetic_order": "none"}, "notes_on_the_results": {"notes": ["At Te2, a coarser mesh of k-points may change the gradient by up to a quarter, or by 0.04 × 10²¹ V/m² where it is small."]}, "run_times": {"this_property": ["r²SCAN+rVV10 single point with electric field gradients, 2 runs (15 atoms): 13 s (7×7×7 k-mesh) and 14 s (6×6×6 k-mesh) on 16 vCPUs (AMD EPYC)."]}}